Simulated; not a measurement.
{"material": "amorphous SiO₂/largely crystalline HfO₂ with an oxide layer of 50% Ge and 50% In", "family": "dipole layers between amorphous silica and largely crystalline hafnia", "design": {"dopant": "In", "codopant": "Ge", "share": 50}, "added_cations_1e14_per_cm2": {"Ge": 3.63, "In": 3.63}, "method": "Learned potentials made this structure. NEP89 quenched the two films, and PET-MAD relaxed them, and then, with every mass set to 25 u, melted the middle of the stack at 5000 K, held it at 3200 K for 4.5 ps, cooled it to 1400 K in 9 ps and then to 100 K, and relaxed it. r²SCAN at 500 eV (PAW, Γ point, dipole correction) then relaxed it for up to 12 steps, towards 0.12 eV/Å. Atoms tagged 0 stayed where the potentials put them, and those tagged 2 moved as one body. The undoped stacks' and crystalline oxides' values were calculated beforehand in the DFT code, with the same PAW files. A threshold shift is the vacuum step of a blank, which is the same stack with a layer of HfO₂, less this stack's.", "check_against_measurements": "This method missed its check: for six elements, differences between mean shifts were 0.32 V off, where 0.25 was allowed and predicting no change gives 0.44. That supports a large change's direction, and not its size. The other quantities are unchecked. No measured shift was compared for Ge. No measured shift was compared for In.", "limits": "There is no silicon channel, gate metal or fixed charge, and the layer was put at the interface by hand. The potentials have no explicit long-range electrostatics. PET-MAD's energies favour large dipoles more than r²SCAN's do, so it probably exaggerates differences between layers. The slab's free faces can set its gap. The melt's height is fixed by an assumed volume for each oxide, which the added thickness mostly repeats.", "note": "This is one small glass. Its step scatters from glass to glass by 0.6 to 1.2 V, depending on the layer, so only the mean of many is a prediction. A state's shares are as the DFT code divides it among the atoms, and another division would give other shares.", "zero_of_the_shifts": "The blank only adds HfO₂ to HfO₂, which should shift nothing, yet its vacuum step lies 0.26 ± 0.05 V from that of the stack with no layer, for an unknown cause. So the zero of these shifts is unsure by about that much, and those from the blank were mostly more negative than the measured ones. This layer's mean shift is negative from the blank and positive from the stack with no layer, so the calculation doesn't show which way it moves a threshold.", "threshold_shift_of_all_cells_V": {"mean": -0.031, "standard_error": 0.067, "cells": 126, "mean_from_the_stack_with_no_layer": 0.234}, "r2SCAN": {"vacuum_step_hafnia_less_silica_eV": -2.691, "slab_gap_eV": 3.447, "highest_filled_state_shares": {"Si": 0.0, "O": 0.95, "Hf": 0.02, "Ge": 0.02, "In": 0.01}, "lowest_empty_state_shares": {"Si": 0.03, "O": 0.56, "Hf": 0.08, "Ge": 0.07, "In": 0.26}, "threshold_shift_V": 0.758, "largest_force_left_eV_per_angstrom": 0.056, "dopants": {"Ge": {"effective_coordination_number": 4.18, "oxygen_bond_angstrom": 1.774, "share_of_its_oxygens_on_Si": 0.5, "share_of_its_oxygens_on_Hf": 0.31}, "In": {"effective_coordination_number": 4.38, "oxygen_bond_angstrom": 2.091, "share_of_its_oxygens_on_Si": 0.47, "share_of_its_oxygens_on_Hf": 0.4}}, "Si_O_Si_bridges": 41, "oxygens_on_one_Si": 14, "O_O_bonds": 0}, "structure_from_the_learned_potentials": {"cell_angstrom": [10.5, 10.5, 29.0], "elements": "Si O O O O Si Si O O O Si O Si O O Si Si O Si Si O O O O O O O Si O O Si O O O O O O O Si O Si Si O O Si O Si O O O O Si O O O O Si O O O Si O O Si O O Si O O Si Si Si O Hf Hf O O O O O O O O Hf O Hf O O O O O Hf O Hf O Hf O O O O O Hf Hf O O Hf Hf O O O O O Hf Hf O O O O Hf Hf O O O O Hf Hf O O O O Hf Hf O O Hf Hf O Hf Hf O O O Hf O Ge In O O O Ge O O O O In O O O In In O O Ge O Ge O", "tags": "0000010110110111001010101011001011000011011001010110110111100001101001002212221211111122212121211221211122121112221111221221121112222221122122111111111111111111111111", "positions_angstrom": [[2.89, 8.423, 5.806], [7.888, 6.806, 6.154], [8.286, 2.009, 7.132], [9.665, 8.575, 5.658], [4.387, 8.602, 5.23], [9.294, 2.867, 11.359], [6.776, 9.222, 8.687], [4.19, 3.907, 9.641], [8.65, 5.818, 13.956], [8.072, 8.752, 7.823], [0.631, 9.166, 12.913], [0.337, 5.859, 10.328], [1.938, 3.24, 6.873], [6.943, 0.132, 9.532], [7.782, 3.551, 15.035], [9.284, 5.551, 9.927], [1.843, 8.073, 8.347], [3.144, 2.26, 6.393], [3.882, 5.583, 15.715], [1.388, 6.0, 6.348], [5.678, 2.586, 10.827], [4.971, 0.527, 5.641], [9.946, 9.153, 14.04], [1.742, 9.541, 5.448], [8.814, 4.064, 10.383], [8.966, 5.626, 8.342], [8.435, 6.634, 10.752], [9.009, 4.304, 14.217], [0.643, 9.047, 7.806], [0.4, 2.81, 6.569], [1.12, 2.208, 9.337], [2.182, 4.626, 6.11], [7.025, 7.782, 12.634], [9.316, 3.411, 12.882], [7.006, 9.18, 5.396], [5.868, 2.868, 6.085], [1.496, 6.551, 7.879], [10.315, 5.756, 6.05], [1.272, 7.004, 11.02], [6.51, 8.119, 9.87], [8.16, 8.385, 6.229], [7.44, 0.197, 11.104], [8.364, 1.532, 11.314], [10.125, 0.452, 6.178], [8.85, 5.644, 6.719], [2.284, 1.233, 9.804], [0.329, 9.528, 6.268], [1.992, 8.005, 9.932], [4.987, 1.571, 8.144], [0.372, 2.638, 10.804], [2.446, 6.313, 11.884], [9.874, 1.693, 7.15], [0.278, 7.971, 11.862], [2.355, 5.222, 16.241], [2.157, 7.042, 5.37], [4.397, 9.621, 14.565], [7.588, 7.934, 11.104], [4.756, 5.139, 11.993], [8.405, 9.36, 11.189], [5.635, 9.435, 7.56], [4.702, 1.822, 6.552], [6.578, 3.609, 8.446], [3.113, 8.473, 7.423], [3.898, 6.41, 12.627], [0.745, 0.173, 12.372], [1.97, 3.516, 8.458], [4.45, 3.696, 11.27], [10.328, 1.296, 8.635], [8.047, 4.34, 6.255], [5.367, 2.82, 9.201], [7.188, 3.207, 6.977], [5.518, 9.542, 5.947], [3.642, 2.111, 21.942], [0.142, 0.641, 23.335], [1.828, 7.706, 18.09], [7.138, 2.111, 21.946], [5.387, 4.598, 23.712], [5.393, 7.04, 23.763], [0.107, 6.479, 18.039], [5.394, 9.848, 23.708], [0.295, 1.205, 18.234], [8.866, 0.89, 16.48], [8.927, 6.022, 19.846], [3.673, 10.069, 19.685], [1.729, 0.046, 15.528], [0.176, 5.013, 19.539], [0.139, 4.639, 21.755], [0.136, 7.362, 21.95], [0.147, 9.89, 21.751], [7.155, 1.256, 18.359], [1.895, 9.845, 23.706], [5.465, 7.588, 18.276], [3.639, 4.64, 21.756], [3.675, 4.818, 19.71], [0.14, 2.114, 21.949], [7.185, 4.976, 19.532], [1.828, 8.715, 20.062], [3.64, 7.36, 21.952], [8.888, 4.598, 23.71], [2.138, 6.029, 19.343], [7.144, 7.358, 21.943], [2.106, 2.176, 18.381], [8.955, 7.596, 18.256], [6.857, 9.209, 14.665], [1.894, 1.787, 23.758], [3.643, 0.641, 23.333], [5.333, 2.17, 18.504], [8.886, 7.043, 23.77], [8.808, 8.764, 19.955], [5.361, 0.76, 20.002], [8.852, 3.52, 19.856], [3.646, 9.885, 21.751], [7.14, 5.892, 23.339], [8.888, 3.228, 22.237], [6.872, 3.786, 17.772], [3.69, 8.639, 18.27], [0.136, 3.817, 17.862], [4.968, 4.364, 15.51], [7.139, 0.643, 23.337], [8.89, 8.478, 22.234], [5.494, 8.714, 20.114], [1.888, 4.595, 23.711], [8.894, 9.851, 23.702], [5.52, 3.506, 20.103], [9.019, 2.091, 18.314], [1.89, 8.476, 22.234], [8.973, 0.778, 19.882], [3.716, 0.961, 18.122], [3.756, 3.54, 18.215], [5.388, 1.792, 23.765], [5.389, 3.23, 22.237], [5.393, 8.476, 22.236], [1.884, 7.037, 23.764], [7.141, 9.888, 21.754], [0.135, 5.891, 23.34], [7.132, 10.193, 19.702], [1.836, 3.536, 20.043], [1.891, 3.229, 22.235], [3.637, 5.89, 23.342], [2.058, 8.663, 13.486], [8.888, 1.791, 23.764], [7.141, 4.636, 21.755], [0.261, 10.23, 19.707], [4.525, 6.538, 16.852], [2.729, 9.216, 15.006], [6.96, 0.076, 16.21], [2.194, 7.996, 16.177], [3.74, 6.213, 14.236], [2.004, 0.758, 19.97], [6.375, 3.514, 16.033], [5.301, 6.024, 19.615], [6.192, 10.408, 12.176], [6.752, 9.201, 17.89], [0.249, 9.061, 18.039], [8.409, 7.765, 14.362], [4.55, 7.886, 12.421], [5.778, 1.869, 16.298], [1.894, 2.515, 16.413], [2.151, 1.436, 11.839], [10.335, 9.968, 16.027], [8.924, 8.277, 16.354], [7.245, 6.518, 18.067], [1.087, 4.004, 16.268], [10.377, 4.205, 15.086], [5.65, 9.046, 13.272], [3.372, 2.956, 12.217]]}, "structure_after_r2SCAN": {"cell_angstrom": [10.5, 10.5, 29.0], "elements": "Si O O O O Si Si O O O Si O Si O O Si Si O Si Si O O O O O O O Si O O Si O O O O O O O Si O Si Si O O Si O Si O O O O Si O O O O Si O O O Si O O Si O O Si O O Si Si Si O Hf Hf O O O O O O O O Hf O Hf O O O O O Hf O Hf O Hf O O O O O Hf Hf O O Hf Hf O O O O O Hf Hf O O O O Hf Hf O O O O Hf Hf O O O O Hf Hf O O Hf Hf O Hf Hf O O O Hf O Ge In O O O Ge O O O O In O O O In In O O Ge O Ge O", "tags": "0000010110110111001010101011001011000011011001010110110111100001101001002212221211111122212121211221211122121112221111221221121112222221122122111111111111111111111111", "positions_angstrom": [[2.89, 8.423, 5.806], [7.888, 6.806, 6.154], [8.286, 2.009, 7.132], [9.665, 8.575, 5.658], [4.387, 8.602, 5.23], [9.464, 2.769, 11.293], [6.776, 9.222, 8.687], [4.2, 3.816, 9.656], [8.866, 5.64, 13.89], [8.072, 8.752, 7.823], [0.866, 9.03, 12.798], [0.471, 5.723, 10.275], [1.938, 3.24, 6.873], [6.978, 0.112, 9.539], [8.28, 3.341, 15.06], [9.405, 5.462, 9.882], [1.843, 8.073, 8.347], [3.144, 2.26, 6.393], [4.292, 5.331, 15.536], [1.388, 6.0, 6.348], [5.761, 2.506, 10.794], [4.971, 0.527, 5.641], [10.181, 9.094, 13.921], [1.742, 9.541, 5.448], [8.959, 3.965, 10.331], [8.966, 5.626, 8.342], [8.58, 6.556, 10.704], [9.369, 4.17, 14.14], [0.643, 9.047, 7.806], [0.4, 2.81, 6.569], [1.187, 2.156, 9.274], [2.182, 4.626, 6.11], [7.241, 7.669, 12.54], [9.588, 3.272, 12.816], [7.006, 9.18, 5.396], [5.868, 2.868, 6.085], [1.496, 6.551, 7.879], [10.315, 5.756, 6.05], [1.421, 6.854, 10.963], [6.577, 8.078, 9.851], [8.16, 8.385, 6.229], [7.6, 0.123, 11.059], [8.518, 1.452, 11.273], [10.125, 0.452, 6.178], [8.85, 5.644, 6.719], [2.369, 1.158, 9.65], [0.329, 9.528, 6.268], [2.051, 7.958, 9.925], [4.987, 1.571, 8.144], [0.535, 2.551, 10.774], [2.651, 6.191, 11.779], [9.874, 1.693, 7.15], [0.432, 7.757, 11.882], [2.806, 4.978, 16.191], [2.157, 7.042, 5.37], [4.695, 9.501, 14.424], [7.736, 7.862, 10.992], [4.971, 5.029, 11.915], [8.562, 9.281, 11.052], [5.635, 9.435, 7.56], [4.702, 1.822, 6.552], [6.578, 3.609, 8.446], [3.113, 8.473, 7.423], [4.111, 6.296, 12.514], [0.991, -0.004, 12.18], [1.97, 3.516, 8.458], [4.555, 3.597, 11.256], [10.328, 1.296, 8.635], [8.047, 4.34, 6.255], [5.4, 2.781, 9.188], [7.188, 3.207, 6.977], [5.518, 9.542, 5.947], [4.16, 1.744, 21.71], [0.66, 0.274, 23.103], [2.336, 7.342, 17.874], [7.656, 1.744, 21.714], [5.905, 4.231, 23.48], [5.911, 6.673, 23.53], [0.62, 6.115, 17.827], [5.912, 9.481, 23.476], [0.805, 0.856, 17.983], [9.299, 0.638, 16.294], [9.444, 5.673, 19.644], [4.184, 9.733, 19.455], [2.124, -0.193, 15.534], [0.678, 4.659, 19.327], [0.657, 4.272, 21.523], [0.654, 6.995, 21.717], [0.665, 9.523, 21.518], [7.652, 0.979, 18.173], [2.412, 9.478, 23.474], [5.979, 7.27, 18.071], [4.157, 4.273, 21.524], [4.171, 4.469, 19.48], [0.658, 1.747, 21.716], [7.67, 4.661, 19.339], [2.344, 8.368, 19.843], [4.158, 6.993, 21.72], [9.406, 4.232, 23.478], [2.632, 5.681, 19.172], [7.662, 6.991, 21.711], [2.629, 1.816, 18.058], [9.482, 7.242, 18.061], [7.124, 8.942, 14.622], [2.412, 1.42, 23.526], [4.161, 0.274, 23.101], [5.828, 1.854, 18.311], [9.404, 6.676, 23.538], [9.314, 8.415, 19.749], [5.86, 0.422, 19.794], [9.34, 3.175, 19.653], [4.164, 9.518, 21.519], [7.658, 5.525, 23.107], [9.406, 2.862, 22.005], [7.223, 3.538, 17.61], [4.19, 8.29, 18.07], [0.537, 3.497, 17.626], [5.38, 4.124, 15.228], [7.657, 0.276, 23.105], [9.408, 8.111, 22.002], [6.013, 8.369, 19.901], [2.406, 4.228, 23.478], [9.412, 9.484, 23.47], [5.996, 3.172, 19.905], [9.543, 1.766, 18.101], [2.407, 8.109, 22.002], [9.495, 0.43, 19.644], [4.24, 0.612, 17.87], [4.253, 3.201, 17.974], [5.906, 1.425, 23.533], [5.907, 2.864, 22.005], [5.911, 8.11, 22.004], [2.402, 6.67, 23.532], [7.659, 9.521, 21.522], [0.653, 5.524, 23.108], [7.64, 9.875, 19.484], [2.334, 3.158, 19.778], [2.409, 2.862, 22.003], [4.155, 5.523, 23.11], [2.291, 8.539, 13.381], [9.406, 1.424, 23.532], [7.659, 4.269, 21.523], [0.786, 9.893, 19.483], [5.019, 6.223, 16.666], [3.075, 9.015, 14.868], [7.385, -0.137, 16.048], [2.668, 7.709, 15.98], [4.005, 6.028, 14.12], [2.524, 0.42, 19.709], [6.762, 3.303, 15.87], [5.781, 5.694, 19.404], [6.432, 10.311, 12.197], [7.218, 8.924, 17.691], [0.75, 8.693, 17.85], [8.723, 7.608, 14.189], [4.765, 7.766, 12.345], [6.211, 1.641, 16.118], [2.324, 2.308, 16.127], [2.34, 1.331, 11.688], [10.732, 9.678, 15.911], [9.378, 7.96, 16.19], [7.749, 6.205, 17.896], [1.498, 3.797, 16.065], [10.825, 4.185, 14.887], [5.917, 8.888, 13.198], [3.476, 2.872, 12.216]]}, "run_times": ["melt and quench of 2 cells with the learned potential PET-MAD, 64 runs (166 atoms): 2,093 to 8,731 s each on 4 vCPUs (AMD EPYC, Intel Xeon).", "r²SCAN relaxation, 128 runs (166 atoms): 123 to 1,197 s each on 16 vCPUs (AMD EPYC, Intel Xeon).", "HSE06 single point, 4 runs (166 atoms): 577 to 977 s each on 16 vCPUs (AMD EPYC, Intel Xeon)."]}